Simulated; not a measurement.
{"material": "amorphous SiO₂/largely crystalline HfO₂ with an oxide layer of 75% Ta and 25% Cs", "family": "dipole layers between amorphous silica and largely crystalline hafnia", "design": {"dopant": "Ta", "codopant": "Cs", "share": 25}, "added_cations_1e14_per_cm2": {"Cs": 1.81, "Ta": 5.44}, "method": "Learned potentials made this structure. NEP89 quenched the two films, and PET-MAD relaxed them, and then, with every mass set to 25 u, melted the middle of the stack at 5000 K, held it at 3200 K for 4.5 ps, cooled it to 1400 K in 9 ps and then to 100 K, and relaxed it. r²SCAN at 500 eV (PAW, Γ point, dipole correction) then relaxed it for up to 12 steps, towards 0.12 eV/Å. Atoms tagged 0 stayed where the potentials put them, and those tagged 2 moved as one body. The undoped stacks' and crystalline oxides' values were calculated beforehand in the DFT code, with the same PAW files. A threshold shift is the vacuum step of a blank, which is the same stack with a layer of HfO₂, less this stack's.", "check_against_measurements": "This method missed its check: for six elements, differences between mean shifts were 0.32 V off, where 0.25 was allowed and predicting no change gives 0.44. That supports a large change's direction, and not its size. The other quantities are unchecked. No measured shift was compared for Cs.", "limits": "There is no silicon channel, gate metal or fixed charge, and the layer was put at the interface by hand. The potentials have no explicit long-range electrostatics. PET-MAD's energies favour large dipoles more than r²SCAN's do, so it probably exaggerates differences between layers. The slab's free faces can set its gap. The melt's height is fixed by an assumed volume for each oxide, which the added thickness mostly repeats.", "note": "This is one small glass. Its step scatters from glass to glass by 0.6 to 1.2 V, depending on the layer, so only the mean of many is a prediction. A state's shares are as the DFT code divides it among the atoms, and another division would give other shares.", "zero_of_the_shifts": "The blank only adds HfO₂ to HfO₂, which should shift nothing, yet its vacuum step lies 0.26 ± 0.05 V from that of the stack with no layer, for an unknown cause. So the zero of these shifts is unsure by about that much, and those from the blank were mostly more negative than the measured ones.", "threshold_shift_of_all_cells_V": {"mean": -0.837, "standard_error": 0.093, "cells": 128, "mean_from_the_stack_with_no_layer": -0.572}, "r2SCAN": {"vacuum_step_hafnia_less_silica_eV": -0.863, "slab_gap_eV": 4.123, "highest_filled_state_shares": {"O": 0.94, "Si": 0.0, "Hf": 0.05, "Cs": 0.0, "Ta": 0.0}, "lowest_empty_state_shares": {"O": 0.35, "Si": 0.02, "Hf": 0.05, "Cs": 0.0, "Ta": 0.59}, "threshold_shift_V": -1.065, "largest_force_left_eV_per_angstrom": 0.059, "dopants": {"Cs": {"effective_coordination_number": 7.34, "oxygen_bond_angstrom": 3.16, "share_of_its_oxygens_on_Si": 0.61, "share_of_its_oxygens_on_Hf": 0.28}, "Ta": {"effective_coordination_number": 5.05, "oxygen_bond_angstrom": 1.951, "share_of_its_oxygens_on_Si": 0.35, "share_of_its_oxygens_on_Hf": 0.42}}, "Si_O_Si_bridges": 44, "oxygens_on_one_Si": 9, "O_O_bonds": 0}, "structure_from_the_learned_potentials": {"cell_angstrom": [10.5, 10.5, 30.0], "elements": "O O O O Si O O Si Si Si O O Si O O O O Si Si O O O O O Si Si O Si O O O O O Si Si Si O Si Si Si Si O O O O O O Si O O O O O O O O O O Si Si Si O O Si O O Si O O O Si O O O O O Hf O O Hf O O O O Hf O O O O O O O Hf O Hf O Hf O O Hf O O Hf Hf Hf Hf O Hf Hf O O Hf O O Hf O O O O O O Hf Hf O Hf O O O O O Hf Hf Hf O O Hf O Hf O O Hf O O O O O Cs O O Ta Ta O O O O O Cs Ta Ta Ta O Ta O O O O O O", "tags": "101101000001100010010001011001010111111110001101100101011110111010010001211112222122122111112211122211121112211212122121211121121212222212211222111111111111111111111111", "positions_angstrom": [[2.409, 6.642, 10.394], [8.428, 9.501, 7.424], [1.222, 2.594, 9.638], [0.916, 6.561, 12.79], [6.46, 1.243, 5.947], [4.471, 5.976, 12.259], [7.334, 5.438, 5.664], [0.918, 10.482, 6.462], [5.293, 10.36, 8.192], [8.407, 6.592, 6.123], [3.147, 2.494, 6.03], [6.865, 6.57, 11.363], [6.357, 8.011, 10.845], [2.041, 4.934, 6.001], [6.105, 4.55, 7.914], [6.341, 0.931, 7.54], [5.166, 10.456, 9.792], [0.314, 2.493, 8.274], [7.405, 8.448, 8.119], [1.725, 9.996, 10.182], [0.814, 1.424, 7.184], [8.409, 8.034, 5.292], [5.873, 8.886, 7.731], [4.677, 5.319, 9.945], [0.693, 5.272, 6.868], [5.1, 10.399, 11.415], [5.474, 1.378, 11.972], [3.574, 0.929, 6.076], [9.287, 2.164, 8.667], [5.246, 2.782, 9.744], [3.861, 0.274, 7.551], [3.651, 9.991, 11.996], [2.281, 0.068, 5.564], [0.482, 9.485, 9.264], [3.266, 1.114, 16.272], [0.153, 5.284, 12.178], [6.627, 5.694, 13.72], [0.931, 6.556, 9.67], [9.029, 1.36, 10.05], [6.065, 5.447, 12.252], [2.074, 10.295, 11.748], [7.872, 6.982, 7.615], [10.147, 10.115, 5.513], [5.003, 0.852, 5.277], [6.176, 9.253, 11.906], [0.168, 7.977, 9.71], [0.218, 3.897, 7.533], [6.2, 2.475, 11.022], [1.835, 1.391, 11.966], [9.927, 5.966, 6.097], [1.153, 6.205, 8.096], [4.794, 7.806, 10.364], [7.592, 0.254, 5.287], [1.234, 9.382, 12.789], [3.555, 4.084, 8.041], [7.508, 1.652, 10.495], [0.46, 2.363, 19.394], [6.39, 3.904, 11.786], [0.904, 2.503, 11.25], [6.264, 4.364, 6.282], [3.953, 6.476, 10.763], [9.678, 10.388, 9.725], [10.49, 5.56, 10.546], [4.898, 4.13, 8.955], [9.86, 1.97, 11.314], [6.743, 2.852, 5.833], [3.355, 4.049, 6.415], [1.003, 3.861, 12.116], [0.94, 9.397, 7.666], [4.732, 4.597, 5.727], [8.635, 9.6, 5.814], [7.417, 8.483, 9.729], [4.586, 9.56, 22.907], [3.158, 9.316, 19.133], [5.521, 4.256, 17.243], [5.973, 4.347, 20.571], [9.739, 4.188, 19.409], [7.355, 0.814, 24.667], [2.057, 9.558, 22.701], [0.815, 2.56, 24.289], [7.355, 7.816, 24.679], [0.687, 7.717, 20.728], [7.355, 4.309, 24.673], [4.912, 4.314, 24.716], [4.436, 0.475, 19.303], [4.912, 7.808, 24.718], [4.59, 2.562, 22.902], [8.215, 9.82, 18.89], [8.52, 0.811, 21.035], [8.471, 4.345, 21.093], [3.324, 4.316, 21.033], [1.703, 7.128, 15.244], [6.06, 2.561, 24.296], [9.834, 9.56, 22.91], [4.523, 4.501, 19.168], [1.949, 2.138, 15.751], [6.968, 2.503, 20.62], [4.913, 0.813, 24.718], [7.306, 6.069, 22.718], [6.059, 9.56, 24.299], [7.232, 6.968, 15.943], [3.27, 6.144, 19.09], [9.398, 0.83, 18.96], [0.81, 6.061, 24.292], [2.0, 2.784, 20.621], [1.743, 9.324, 20.598], [0.567, 10.142, 19.219], [3.472, 7.81, 23.187], [6.054, 6.061, 24.299], [2.734, 10.116, 15.876], [8.389, 7.786, 21.05], [8.719, 7.812, 23.2], [2.795, 3.371, 18.77], [7.305, 9.562, 22.714], [7.248, 6.134, 20.604], [4.589, 6.063, 22.899], [10.167, 4.314, 24.72], [8.268, 2.615, 19.104], [2.108, 7.814, 24.665], [10.36, 0.864, 17.143], [9.835, 6.064, 22.906], [1.751, 6.096, 20.542], [7.203, 9.482, 20.552], [2.983, 0.904, 20.869], [3.475, 4.312, 23.184], [2.436, 1.083, 17.827], [5.372, 2.405, 18.955], [2.062, 2.563, 22.701], [5.657, 9.384, 19.104], [2.108, 4.308, 24.658], [4.522, 7.766, 19.554], [3.477, 0.811, 23.184], [8.723, 4.313, 23.199], [10.168, 0.812, 24.718], [9.838, 2.564, 22.906], [0.814, 9.558, 24.291], [3.205, 7.758, 21.114], [8.725, 0.812, 23.196], [2.108, 0.809, 24.655], [8.321, 5.616, 18.854], [7.134, 5.541, 17.254], [2.059, 6.067, 22.705], [10.166, 7.809, 24.723], [7.31, 2.566, 22.712], [10.17, 3.65, 17.401], [0.276, 9.371, 15.488], [9.433, 2.001, 14.505], [5.905, 0.745, 20.772], [4.408, 2.082, 15.494], [1.382, 2.939, 17.37], [1.166, 9.927, 17.102], [7.295, 1.752, 16.438], [1.233, 8.086, 17.611], [0.689, 4.367, 20.913], [5.82, 6.28, 18.811], [9.833, 6.189, 16.081], [4.624, 7.98, 14.784], [5.704, 2.291, 16.902], [8.332, 5.974, 14.611], [0.941, 6.28, 16.921], [7.968, 4.499, 15.746], [0.564, 8.068, 14.058], [4.719, 0.605, 17.268], [1.978, 4.69, 16.686], [0.563, 5.743, 18.801], [5.907, 7.702, 20.966], [9.338, 5.046, 13.123], [9.241, 7.636, 13.96]]}, "structure_after_r2SCAN": {"cell_angstrom": [10.5, 10.5, 30.0], "elements": "O O O O Si O O Si Si Si O O Si O O O O Si Si O O O O O Si Si O Si O O O O O Si Si Si O Si Si Si Si O O O O O O Si O O O O O O O O O O Si Si Si O O Si O O Si O O O Si O O O O O Hf O O Hf O O O O Hf O O O O O O O Hf O Hf O Hf O O Hf O O Hf Hf Hf Hf O Hf Hf O O Hf O O Hf O O O O O O Hf Hf O Hf O O O O O Hf Hf Hf O O Hf O Hf O O Hf O O O O O Cs O O Ta Ta O O O O O Cs Ta Ta Ta O Ta O O O O O O", "tags": "101101000001100010010001011001010111111110001101100101011110111010010001211112222122122111112211122211121112211212122121211121121212222212211222111111111111111111111111", "positions_angstrom": [[2.492, 6.709, 10.382], [8.428, 9.501, 7.424], [1.259, 2.508, 9.613], [1.193, 6.312, 12.889], [6.46, 1.243, 5.947], [4.582, 5.992, 12.276], [7.334, 5.438, 5.664], [0.918, 10.482, 6.462], [5.293, 10.36, 8.192], [8.407, 6.592, 6.123], [3.147, 2.494, 6.03], [6.965, 6.591, 11.398], [6.441, 8.018, 10.861], [2.041, 4.934, 6.001], [6.105, 4.55, 7.914], [6.341, 0.931, 7.54], [5.191, 10.462, 9.786], [0.314, 2.493, 8.274], [7.405, 8.448, 8.119], [1.781, 9.887, 10.174], [0.814, 1.424, 7.184], [8.409, 8.034, 5.292], [5.873, 8.886, 7.731], [4.686, 5.311, 9.952], [0.693, 5.272, 6.868], [5.157, 10.402, 11.404], [5.491, 1.389, 11.963], [3.574, 0.929, 6.076], [9.287, 2.164, 8.667], [5.263, 2.782, 9.739], [3.861, 0.274, 7.551], [3.73, 9.937, 11.981], [2.281, 0.068, 5.564], [0.504, 9.449, 9.268], [3.568, 1.058, 16.139], [0.356, 5.154, 12.161], [6.802, 5.632, 13.726], [1.008, 6.559, 9.675], [9.048, 1.343, 10.044], [6.166, 5.447, 12.272], [2.138, 10.147, 11.743], [7.872, 6.982, 7.615], [10.147, 10.115, 5.513], [5.003, 0.852, 5.277], [6.269, 9.288, 11.894], [0.172, 7.94, 9.708], [0.218, 3.897, 7.533], [6.23, 2.48, 11.01], [1.819, 1.228, 11.967], [9.927, 5.966, 6.097], [1.153, 6.205, 8.096], [4.89, 7.798, 10.376], [7.592, 0.254, 5.287], [1.39, 9.16, 12.777], [3.555, 4.084, 8.041], [7.525, 1.629, 10.49], [0.85, 2.348, 19.203], [6.448, 3.911, 11.759], [0.964, 2.381, 11.225], [6.264, 4.364, 6.282], [4.026, 6.488, 10.789], [9.721, 10.38, 9.72], [10.658, 5.508, 10.561], [4.898, 4.13, 8.955], [9.89, 1.954, 11.296], [6.743, 2.852, 5.833], [3.355, 4.049, 6.415], [1.173, 3.727, 12.079], [0.94, 9.397, 7.666], [4.732, 4.597, 5.727], [8.635, 9.6, 5.814], [7.47, 8.494, 9.722], [4.976, 9.516, 22.762], [3.521, 9.277, 18.968], [5.88, 4.227, 17.091], [6.364, 4.294, 20.419], [10.126, 4.163, 19.252], [7.745, 0.769, 24.521], [2.447, 9.514, 22.555], [1.205, 2.516, 24.144], [7.744, 7.772, 24.533], [1.079, 7.666, 20.595], [7.744, 4.265, 24.527], [5.301, 4.27, 24.57], [4.804, 0.448, 19.158], [5.301, 7.764, 24.572], [4.98, 2.518, 22.756], [8.583, 9.77, 18.755], [8.91, 0.78, 20.89], [8.863, 4.307, 20.937], [3.709, 4.264, 20.885], [2.27, 7.123, 15.202], [6.45, 2.517, 24.15], [10.223, 9.515, 22.764], [4.905, 4.454, 19.039], [2.254, 2.101, 15.62], [7.365, 2.464, 20.47], [5.303, 0.768, 24.572], [7.696, 6.025, 22.572], [6.448, 9.516, 24.153], [7.605, 6.99, 15.866], [3.659, 6.099, 18.942], [9.763, 0.778, 18.842], [1.2, 6.017, 24.146], [2.373, 2.741, 20.476], [2.138, 9.268, 20.467], [0.936, 10.11, 19.131], [3.862, 7.766, 23.041], [6.444, 6.017, 24.153], [2.997, 10.079, 15.731], [8.772, 7.742, 20.901], [9.109, 7.768, 23.055], [3.209, 3.3, 18.647], [7.694, 9.518, 22.568], [7.642, 6.103, 20.466], [4.979, 6.018, 22.753], [10.557, 4.27, 24.574], [8.664, 2.578, 18.945], [2.498, 7.77, 24.519], [10.65, 0.714, 17.019], [10.225, 6.02, 22.76], [2.131, 6.048, 20.389], [7.568, 9.444, 20.41], [3.362, 0.86, 20.72], [3.865, 4.268, 23.038], [2.756, 1.051, 17.688], [5.776, 2.346, 18.784], [2.451, 2.519, 22.555], [6.023, 9.358, 18.964], [2.498, 4.263, 24.512], [4.901, 7.731, 19.412], [3.867, 0.767, 23.038], [9.113, 4.268, 23.053], [10.558, 0.768, 24.573], [10.227, 2.52, 22.76], [1.203, 9.514, 24.145], [3.594, 7.72, 20.963], [9.115, 0.768, 23.05], [2.498, 0.764, 24.509], [8.713, 5.592, 18.701], [7.477, 5.545, 17.142], [2.449, 6.023, 22.56], [10.556, 7.765, 24.577], [7.7, 2.522, 22.566], [10.58, 3.652, 17.195], [0.56, 9.179, 15.477], [9.79, 1.912, 14.452], [6.284, 0.718, 20.631], [4.696, 2.026, 15.344], [1.791, 2.959, 17.228], [1.496, 9.848, 17.034], [7.588, 1.742, 16.224], [1.582, 7.999, 17.566], [1.07, 4.318, 20.771], [6.194, 6.24, 18.69], [10.401, 6.302, 15.632], [5.099, 8.252, 14.764], [6.012, 2.273, 16.726], [8.584, 5.986, 14.448], [1.399, 6.249, 16.733], [8.433, 4.564, 15.696], [0.809, 7.849, 14.103], [5.029, 0.557, 17.111], [2.466, 4.669, 16.568], [0.98, 5.662, 18.635], [6.287, 7.666, 20.82], [9.481, 4.941, 13.001], [9.438, 7.609, 13.744]]}, "run_times": ["melt and quench of 2 cells with the learned potential PET-MAD, 64 runs (168 atoms): 2,110 to 6,771 s each on 4 vCPUs (AMD EPYC, Intel Xeon).", "r²SCAN relaxation, 128 runs (168 atoms): 144 to 1,174 s each on 16 vCPUs (AMD EPYC, Intel Xeon).", "HSE06 single point, 4 runs (168 atoms): 467 to 1,101 s each on 16 vCPUs (AMD EPYC)."]}